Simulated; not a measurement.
{"formula": "La2ScPt4Al3", "space_group": "P-4m2", "property": "relaxed structure and formation energy", "method": {"name": "r²SCAN", "program": "our DFT code", "known_error": "On alloys and other crystals with few anions or none in our tests, it missed measured formation enthalpies by 0.05 eV per atom and volumes by 1.5% on average. Its competing phases and elements may have used any of our builds. Put on one zero, their energies agreed within 0.13 meV per atom in nine of ten, but about one magnetic run in fifty ended in another state."}, "notes": ["A learned potential took the relaxation's first steps, and DFT finished it. No distortion of lower symmetry was looked for, except any that an order of spins or orbitals brings, so the crystal may be unstable against one.", "The values with spin–orbit coupling rest on a further run, with no atom moved. All the others leave it out. In our tests on six compounds, our DFT code and VASP differed by 0.01 eV per atom on average in the coupling's effect on the formation energy.", "The hull is built from a list of measured and predicted phases of these elements, in the same method. Most of those were relaxed by a learned potential and then loosely by DFT, which in a few left the potential's cell as it was.", "In our tests the cohesive energies of 22 transition metals missed by 0.4 eV per atom on average, and a compound carries its elements' errors in proportion.", "The states at the Fermi level are averaged over about 0.1 eV.", "A label such as Pt1 counts that element's sites, in the structure's order.", "The formation energy is relative to double hcp La, hcp Sc (ferromagnetic in r²SCAN, unlike the real metal; the moments lower that metal by about 40 meV per Sc atom), fcc Pt and fcc Al.", "Our list of phases has no other structure of this formula, so none was compared."], "structure": {"cell": {"a": 4.36, "c": 10.663}, "sites": [["La", "2g", 0, 0.5, 0.2614], ["Sc", "1a", 0, 0, 0], ["Pt", "1c", 0.5, 0.5, 0.5], ["Pt", "1d", 0, 0, 0.5], ["Pt", "2g", 0, 0.5, 0.8553], ["Al", "1b", 0.5, 0.5, 0], ["Al", "2g", 0, 0.5, 0.6181]], "relaxed_in": "r²SCAN", "before_relaxation": {"source": "a calculated one from the Alexandria database", "space_group": "P-4m2", "cell": {"a": 4.364, "c": 10.741}, "sites": [["La", "2g", 0, 0.5, 0.2618], ["Sc", "1a", 0, 0, 0], ["Pt", "1c", 0.5, 0.5, 0.5], ["Pt", "1d", 0, 0, 0.5], ["Pt", "2g", 0, 0.5, 0.8553], ["Al", "1b", 0.5, 0.5, 0], ["Al", "2g", 0, 0.5, 0.6195]]}}, "values": {"formation_energy_eV_per_atom": -1.178, "energy_above_hull_meV_per_atom": 50, "cohesive_energy_eV_per_atom": 5.72, "band_gap_eV": 0.0, "states_at_fermi_level_per_eV_per_atom": 0.64, "unenhanced_sommerfeld_coefficient_mJ_per_K2_per_mol_of_atoms": 1.51, "density_g_per_cm3": 9.7, "volume_Å3_per_atom": 20.27, "magnetic_order": "none", "formation_energy_with_spin_orbit_eV_per_atom": -1.166, "band_gap_with_spin_orbit_eV": 0.0, "states_at_fermi_level_with_spin_orbit_per_eV_per_atom": 0.68, "dimensions_of_bonding": 3, "is_polar": false, "nearest_neighbours_Å": {"Pt–Al": 2.52, "Sc–Pt": 2.67, "La–Pt": 3.32}, "neighbours": {"La": "8 Pt (4 at 3.32 and 4 at 3.35 Å), 6 Al (4 at 3.34 and 2 at 3.54 Å) and 2 Sc at 3.54 Å", "Sc": "4 Pt at 2.67 Å, 4 Al at 3.08 Å and 4 La at 3.54 Å [distorted cuboctahedron]", "Pt1 and Pt2": "4 Al at 2.52 Å, 4 Pt at 3.08 Å and 4 La at 3.35 Å [distorted cuboctahedron]", "Pt3": "3 Al (1 at 2.53 and 2 at 2.67 Å), 2 Sc at 2.67 Å and 4 La at 3.32 Å", "Al1": "4 Pt at 2.67 Å, 4 Sc at 3.08 Å and 4 La at 3.54 Å [distorted cuboctahedron]", "Al2": "5 Pt (4 at 2.52 and 1 at 2.53 Å) and 4 La at 3.34 Å"}, "shortest_distances_of_other_pairs_Å": {"Al–Al": 3.98}, "lowest_mixture_of_other_formulas": [{"formula": "LaPt2Al2", "space_group": "I4/mmm", "share_of_atoms": 0.5, "formation_energy_eV_per_atom": -1.206, "structure_is_from": "Alexandria"}, {"formula": "ScPtAl", "space_group": "Pnma", "share_of_atoms": 0.3, "formation_energy_eV_per_atom": -1.232, "structure_is_by_analogy": true}, {"formula": "LaPt", "space_group": "Cmcm", "share_of_atoms": 0.2, "formation_energy_eV_per_atom": -1.273, "structure_is_from": "the Materials Project"}], "energy_above_that_mixture_meV_per_atom": 50}, "notes_on_the_results": {"notes": ["No lower state came from starting with parallel spins."]}, "run_times": {"relaxation_and_ground_state": ["The learned potential PET-MAD, first guess at the structure, which DFT may not use (10 atoms): 11 s on 4 vCPUs (AMD EPYC).", "Our DFT code, r²SCAN single point, 5 runs (10 atoms): from 7 s (192 k-points, light settings) to 25 s (192 k-points, spin-polarised, light settings) on 4 vCPUs (AMD EPYC), summing to 1.7 min.", "Our DFT code, r²SCAN relaxation, 2 runs (10 atoms): 14 s (196 k-points, 6 steps) and 16 s (432 k-points, 5 steps) on 16 vCPUs (AMD EPYC).", "Our DFT code, r²SCAN single point with band energies (10 atoms, 256 k-points, bands at 121 k-points): 14 s on 16 vCPUs (AMD EPYC).", "Our DFT code, r²SCAN single point with density of states (10 atoms, 147 k-points, 1,176-point k-mesh for the density of states): 11 s on 16 vCPUs (AMD EPYC).", "Our DFT code, r²SCAN+SOC single point with density of states (10 atoms, 147 k-points, 1,176-point k-mesh for the density of states): 41 s on 16 vCPUs (AMD EPYC).", "Together these used 33 vCPU-minutes."]}}